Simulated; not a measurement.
{"formula": "ZnInGaO4", "space_group": "R3m", "property": "a dopant's or impurity's charge states, levels and formation energy", "of": {"defect": "W on Ga's site"}, "series": ["Guests on Ga's site in ZnInGaO4 (R3m)", "W on Ga's site in different crystals"], "results": {"r²SCAN": {"method": {"name": "r²SCAN supercell at one k-point, searched from several starting structures in PBEsol, corrected for its size, and set against HSE06's band edges, with the energies of the states that are stable or nearly so from a larger supercell of 175 atoms", "program": "VASP 6.6.1 for the supercells and the alignment of the band edges, and our DFT code for the host's permittivities, gap in HSE06 and competing phases, with our own scripts for the search, the relaxations and the size correction", "known_error": "As it's run here, against 33 measured levels of 4d and 5d metals on a site (21 in Si or Ge), this method was 0.18 eV off on average, or 14% of the gap (35% at worst), and mostly too high, where guessing mid-gap is 26% off. Any that it didn't find in the gap (5) count as at its edge. That passed our mark. The tests of the method as it's run here weren't blind: the calculation, and our rules for which values count, were refined after results on those cases had been seen, though nothing was fitted to them. Formation energies were checked only for 8 interstitial 3d metals in Si, and were 0.43 eV (16%) from measured ones on average, and mostly too low.", "formation_energies": "They are VASP's, all lowered by 0.49 eV, which is our DFT code's difference from it on single points at a charge of +3, each with its own elements. That is because VASP's PAW files here are lighter. At a charge of +2 the shifted energy still lies about 0.14 eV below our DFT code's. The codes' difference can change with the guest's valence and bonds, so at another charge most of that shift may not apply."}, "values": {"host_band_gap_in_HSE06_eV": 3.03, "stable_charges": [3, 2, 1], "further_charges_may_be_stable": true, "transition_levels": [{"charges": "+3/+2", "above_valence_band_eV": 2.15, "below_conduction_band_eV": 0.88}, {"charges": "+2/+1", "above_valence_band_eV": null, "below_conduction_band_eV": null}], "formation_energy_with_fermi_level_at_valence_band_top_eV": {"+3": -5.76, "+2": -3.61, "+1": null}, "formation_energy_with_fermi_level_in_mid_gap_eV": -1.22, "growth_for_these_energies": {"favours_the_defect": "most", "chemical_potentials_from_elements_at_0_K_eV": {"W": -0.36, "Ga": -0.8}, "in_equilibrium_with": ["the phases into which the crystal would decompose, in its place", "solid InO from Alexandria", "solid ZnO from the Materials Project", "solid In₂O₃ from the Materials Project", "solid ZnGa₂O₄ from the Materials Project", "solid ZnWO₄ from the Materials Project"]}, "unpaired_electrons": {"+3": 0, "+2": 1}, "capture_of_a_carrier": {"charge_before": 2, "captures": "hole", "zero_phonon_line_eV": 2.15, "relaxation_energy_eV": 0.94, "mean_phonon_energy_meV": 80, "huang_rhys_factor": 11.8, "classical_barrier_to_nonradiative_capture_eV": 0.38, "emission_peak_if_radiative_eV": 1.2, "emission_width_at_300_K_eV": 0.68}}, "bader_charges": {"method": "Bader's partition of r²SCAN's density in our DFT code, on VASP's structures and spins, in units of e. They are usually much smaller than formal charges.", "by_the_cell's_charge": {"+3": {"guest": 3.05, "atom_that_it_replaces": 1.99, "nearest_neighbours": [{"element": "O", "count": 5, "mean_charge": -1.19, "in_the_perfect_crystal": -1.33}]}, "+2": {"guest": 2.73, "atom_that_it_replaces": 1.99, "nearest_neighbours": [{"element": "O", "count": 5, "mean_charge": -1.24, "in_the_perfect_crystal": -1.33}]}}}, "second_code": {"method": "Our DFT code repeated the stable states in r²SCAN as single points on VASP's structures and spins, with its own PAW files and its own energies of the elements. It then searched each for a lower electronic state, with the spin free and the atoms held. The structures, the band edges, any change in a larger supercell and any hydrogen-like estimate are taken from the first calculation, so those aren't checked.", "levels_above_valence_band": {"(+3/+2)": {"VASP_eV": 2.15, "dft_eV": 2.29, "difference_as_percent_of_the_gap": 4.7}}, "formation_energy_from_the_elements_in_mid_gap": {"dft_eV": -0.77, "difference_as_percent": -174.7}, "search_by_charge": {"+3": "It found no state more than 0.05 eV lower.", "+2": "It found no state more than 0.05 eV lower."}}, "g0w0": {"method": "Our DFT code ran G₀W₀ from r²SCAN, without spin–orbit coupling, on the host's own cell, with a k-mesh of 9×9×3, and on the defect's closed shells, with the supercell's 63 sites and one k-point. A closed shell's quasiparticle gives the level with the atoms held, and our own code corrects that for the cell's size, taking its charge as a point. VASP's energy of the relaxation that follows is added where an electron leaves, and subtracted where one arrives. A level that takes several electrons at once is the mean of its steps. These levels weren't converged in the cell's size or checked against measurements, and a d or f level can depend strongly on the functional from which G₀W₀ starts.", "host's_gap_eV": 3.63, "levels": {"(+3/+2)": {"r²SCAN's_level_as_percent_of_HSE06's_gap": 71, "G₀W₀'s_level_above_its_valence_band_eV": 2.46, "as_percent_of_its_gap": 68, "steps": [{"from_charge": 3, "to_charge": 2, "G₀W₀'s_level_with_the_atoms_held_eV": 3.24, "r²SCAN's_relaxation_energy_eV": 0.74, "change_in_a_larger_supercell_eV": -0.04}]}}}}, "HSE06": {"method": {"name": "HSE06 supercell at one k-point, with the atoms relaxed from where r²SCAN left them after a search in PBEsol, and corrected for its size, with r²SCAN's changes of energy in a larger supercell of 175 atoms", "program": "Our DFT code, after the semilocal runs in VASP 6.6.1, with our own scripts for the search, the relaxations and the size correction", "known_error": "As it's run here, against 33 measured levels of 4d and 5d metals on a site (21 in Si or Ge), this method was 0.12 eV off on average, or 10% of the gap (32% at worst), and mostly too high, where guessing mid-gap is 26% off. Any that it didn't find in the gap (6) count as at its edge. That passed our mark. The tests of the method as it's run here weren't blind: the calculation, and our rules for which values count, were refined after results on those cases had been seen, though nothing was fitted to them."}, "values": {"host_band_gap_eV": 3.06, "stable_charges": [3, 2, 1, 0], "further_charges_may_be_stable": true, "transition_levels": [{"charges": "+3/+2", "above_valence_band_eV": 2.11, "below_conduction_band_eV": 0.95}, {"charges": "+2/+1", "above_valence_band_eV": 2.94, "below_conduction_band_eV": 0.12}, {"charges": "+1/0", "above_valence_band_eV": null, "below_conduction_band_eV": null}], "capture_of_a_carrier": {"charge_before": 2, "captures": "hole", "zero_phonon_line_eV": 2.11, "relaxation_energy_eV": 1.0, "mean_phonon_energy_meV": 83, "huang_rhys_factor": 12.0, "classical_barrier_to_nonradiative_capture_eV": 0.31, "emission_peak_if_radiative_eV": 1.11, "emission_width_at_300_K_eV": 0.71}}}, "DD-RSH-CAM": {"method": {"name": "DD-RSH-CAM supercell at one k-point, with the atoms relaxed from where r²SCAN left them after a search in PBEsol, and corrected for its size, with r²SCAN's changes of energy in a larger supercell of 175 atoms", "program": "Our DFT code, after the semilocal runs in VASP 6.6.1, with our own scripts for the search, the relaxations and the size correction", "known_error": "As it's run here, against 31 measured levels of 4d and 5d metals on a site (21 in Si or Ge), this method was 0.17 eV off on average, or 13% of the gap (32% at worst), and mostly too high, where guessing mid-gap is 25% off. Any that it didn't find in the gap (6) count as at its edge. That passed our mark. It gave no value for 2 more. The tests of the method as it's run here weren't blind: the calculation, and our rules for which values count, were refined after results on those cases had been seen, though nothing was fitted to them."}, "values": {"host_band_gap_eV": 4.49, "stable_charges": [3, 2, 1, 0], "further_charges_may_be_stable": true, "transition_levels": [{"charges": "+3/+2", "above_valence_band_eV": 2.99, "below_conduction_band_eV": 1.5}, {"charges": "+2/+1", "above_valence_band_eV": 3.84, "below_conduction_band_eV": 0.65}, {"charges": "+1/0", "above_valence_band_eV": null, "below_conduction_band_eV": null}], "capture_of_a_carrier": {"charge_before": 2, "captures": "hole", "zero_phonon_line_eV": 2.99, "relaxation_energy_eV": 1.1, "mean_phonon_energy_meV": 87, "huang_rhys_factor": 12.6, "classical_barrier_to_nonradiative_capture_eV": 0.81, "emission_peak_if_radiative_eV": 1.89, "emission_width_at_300_K_eV": 0.75}}}}, "formation_energy_from_the_elements_in_mid_gap": {"about": "The guest comes from its element at 0 K, and any atom that it replaces returns to its own, so no compound limits their chemical potentials. The Fermi level is in the middle of HSE06's gap, and each method has its own lowest charge there. The elements have r²SCAN's structures and magnetic orders in each method, but for weak moments and moves worth under 0.05 eV, and any change that r²SCAN found in a larger supercell is added in each. Unless it's noted otherwise, the r²SCAN and rev-vdW-DF2 values are VASP's, shifted by our DFT code's difference from it on single points in r²SCAN. The HSE06 value comes from the same code and supercells as its levels, with no dispersion forces. The rev-vdW-DF2 value comes from single points in VASP on r²SCAN's structures and spins, at each charge within 0.5 eV of the lowest in r²SCAN. HSE06's and rev-vdW-DF2's formation energies haven't been checked against measurements. HSE06's value rests on elemental W, and a hybrid is poorly suited to a metal with partly filled d bands. The shift of VASP's values is 0.49 eV downwards.", "r²SCAN": {"program": "VASP, shifted towards our DFT code", "charge": 3, "energy_eV": -0.77}, "HSE06": {"program": "our DFT code", "charge": 3, "energy_eV": -0.52, "by_charge_with_fermi_level_at_valence_band_top_eV": {"+3": -5.1, "+2": -3.0, "+1": -0.06}}, "rev-vdW-DF2": {"program": "VASP, shifted towards our DFT code", "charge": 3, "energy_eV": -0.87}, "agreement": {"on_the_sign": "they agree", "spread_eV": 0.35, "spread_as_percent_of_the_mean_size": 49}}, "explaining_quantities": {"about": "These are for the first supercell, and the charges that came out stable, except those whose energy is only an estimate. Each functional relaxes from the last one's structure, and stops once it's predicted to gain under 8 meV more (16 in r²SCAN, after its first step), so distances may be a few hundredths of an Å off its own minimum, or still the last one's. One k-point can split bonds that should be equal, by as much as 6% for a soft centre in a narrow gap, and so a splitting of that size doesn't show a real distortion. A guest's move off its site may be false too. Orbitals are Kohn–Sham ones at the supercell's one k-point, which misses the band edges, and count from that functional's own valence-band top with no correction for the cell's charge, so they aren't transition levels. The nearest atoms needn't all be bonded.", "host_band_edges_on_r²SCAN's_structure_with_the_mean_potentials_aligned": {"r²SCAN": {"valence_band_top_eV": 0.0, "conduction_band_bottom_eV": 1.76}, "HSE06": {"valence_band_top_eV": -0.96, "conduction_band_bottom_eV": 2.07}}, "host_static_permittivity_in_r²SCAN_principal_values": [9.4, 9.4, 13.0], "r²SCAN": {"moments_and_shares": "within VASP's atomic spheres", "nearest_atoms_of_the_replaced_atom_Å": {"O": [1.91, 1.91, 1.91, 1.95, 1.97]}, "by_charge": {"+3": {"nearest_atoms_Å": {"O": [1.83, 1.83, 1.83, 1.92, 1.93]}, "guest_off_its_site_Å": 0.0, "largest_move_of_a_host_atom_Å": 0.17, "the_cell's_moment_μB": 0, "highest_filled_orbital": {"eV": -0.3, "percent_on_the_guest": 0}, "lowest_empty_orbital": {"eV": 2.27, "percent_on_the_guest": 70}}, "+2": {"nearest_atoms_Å": {"O": [1.83, 1.87, 1.9, 1.99, 1.99]}, "guest_off_its_site_Å": 0.08, "largest_move_of_a_host_atom_Å": 0.12, "the_cell's_moment_μB": 1, "moment_on_the_guest_μB": 0.81, "highest_filled_orbital": {"eV": 1.85, "percent_on_the_guest": 70}, "lowest_empty_orbital": {"eV": 2.59, "percent_on_the_guest": 9}}}}, "HSE06": {"moments_and_shares": "Hirshfeld's and Voronoi's, in our DFT code", "nearest_atoms_of_the_replaced_atom_Å": {"O": [1.91, 1.91, 1.91, 1.95, 1.97]}, "by_charge": {"+3": {"nearest_atoms_Å": {"O": [1.81, 1.81, 1.81, 1.9, 1.91]}, "guest_off_its_site_Å": 0.01, "largest_move_of_a_host_atom_Å": 0.17, "the_cell's_moment_μB": 0, "highest_filled_orbital": {"eV": -0.29, "percent_on_the_guest": 0}, "lowest_empty_orbital": {"eV": 3.81, "percent_on_the_guest": 51}}, "+2": {"nearest_atoms_Å": {"O": [1.81, 1.87, 1.89, 1.97, 1.99]}, "guest_off_its_site_Å": 0.07, "largest_move_of_a_host_atom_Å": 0.11, "the_cell's_moment_μB": 1, "moment_on_the_guest_μB": 0.74, "highest_filled_orbital": {"eV": 2.21, "percent_on_the_guest": 55}, "lowest_empty_orbital": {"eV": 3.92, "percent_on_the_guest": 3}}, "+1": {"nearest_atoms_Å": {"O": [1.91, 1.91, 1.92, 2.05, 2.06]}, "guest_off_its_site_Å": 0.02, "largest_move_of_a_host_atom_Å": 0.1, "the_cell's_moment_μB": 2, "moment_on_the_guest_μB": 1.51, "highest_filled_orbital": {"eV": 2.76, "percent_on_the_guest": 59}, "lowest_empty_orbital": {"eV": 4.01, "percent_on_the_guest": 2}}}}, "DD-RSH-CAM": {"moments_and_shares": "Hirshfeld's and Voronoi's, in our DFT code", "nearest_atoms_of_the_replaced_atom_Å": {"O": [1.91, 1.91, 1.91, 1.95, 1.96]}, "by_charge": {"+3": {"nearest_atoms_Å": {"O": [1.81, 1.81, 1.81, 1.88, 1.9]}, "guest_off_its_site_Å": 0.0, "largest_move_of_a_host_atom_Å": 0.17, "the_cell's_moment_μB": 0, "highest_filled_orbital": {"eV": -0.21, "percent_on_the_guest": 0}, "lowest_empty_orbital": {"eV": 5.32, "percent_on_the_guest": 6}}, "+2": {"nearest_atoms_Å": {"O": [1.81, 1.86, 1.89, 1.97, 1.98]}, "guest_off_its_site_Å": 0.07, "largest_move_of_a_host_atom_Å": 0.11, "the_cell's_moment_μB": 1, "moment_on_the_guest_μB": 0.76, "highest_filled_orbital": {"eV": 2.41, "percent_on_the_guest": 55}, "lowest_empty_orbital": {"eV": 5.39, "percent_on_the_guest": 3}}, "+1": {"nearest_atoms_Å": {"O": [1.91, 1.91, 1.92, 2.04, 2.06]}, "guest_off_its_site_Å": 0.01, "largest_move_of_a_host_atom_Å": 0.11, "the_cell's_moment_μB": 2, "moment_on_the_guest_μB": 1.55, "highest_filled_orbital": {"eV": 2.94, "percent_on_the_guest": 60}, "lowest_empty_orbital": {"eV": 5.48, "percent_on_the_guest": 2}}}}}, "structure": {"host": {"relaxed_in": "r²SCAN", "relaxed_by": "our DFT code", "cell": {"a": 3.311, "c": 25.765}, "sites": [["Zn", "3a", 0, 0, 0], ["In", "3a", 0, 0, 0.2157], ["Ga", "3a", 0, 0, 0.4317], ["O", "3a", 0, 0, 0.0977], ["O", "3a", 0, 0, 0.3553], ["O", "3a", 0, 0, 0.5074], ["O", "3a", 0, 0, 0.9235]], "starting_structure": "a calculated one from the Materials Project"}, "defect_in_r²SCAN": {"supercell_vectors_Å": [[-4.966, -8.601, 0.0], [4.966, -8.601, 0.0], [-1.655, -4.779, 8.588]], "the_16_nearest_atoms_from_the_guest_by_charge_Å": {"+3": [["O", -1.59, 0.92, -0.01], ["O", 1.59, 0.91, 0.0], ["O", 0.01, -1.83, 0.0], ["O", 0.0, 0.0, 1.92], ["O", 0.0, 0.0, -1.93], ["Zn", 1.74, 0.98, -2.63], ["Zn", 0.02, -2.01, -2.63], ["Zn", -1.74, 1.01, -2.68], ["Ga", -3.38, -0.03, 0.0], ["Ga", -1.66, 2.94, 0.0], ["Ga", 1.66, 2.94, 0.0], ["Ga", -1.72, -2.91, 0.0], ["Ga", 1.73, -2.91, 0.02], ["Ga", 3.39, -0.04, 0.02], ["In", 0.0, -1.95, 3.11], ["In", 1.69, 0.98, 3.11]], "+2": [["O", 0.04, -1.83, 0.02], ["O", -1.58, 1.01, 0.0], ["O", 1.63, 0.99, 0.02], ["O", 0.02, 0.07, -1.99], ["O", 0.02, 0.08, 1.99], ["Zn", 0.04, -1.91, -2.62], ["Zn", 1.73, 1.03, -2.58], ["Zn", -1.69, 1.06, -2.62], ["Ga", -1.7, -2.86, 0.02], ["Ga", -3.33, 0.05, 0.02], ["Ga", 1.76, -2.85, 0.03], ["Ga", 3.38, 0.05, 0.03], ["Ga", -1.62, 2.98, 0.02], ["Ga", 1.67, 2.96, 0.01], ["In", 0.03, -1.86, 3.13], ["In", 1.69, 1.03, 3.08]]}}}, "notes": {"on all the methods": ["Charges from +3 to +1 were calculated, in a supercell of 63 atoms whose images lie 9.9 Å apart. There, at one mean-value k-point, away from Γ, VASP relaxed 27 defect structures with PBEsol, and then, with r²SCAN, the best at each charge that the defect held. A relaxation stops, often at its first step in the second functional, once it is predicted to gain under 4 meV more in the first or 8 meV in the second (16 after its first step), and that gain is counted. One that runs out of steps may have up to 50 meV left. The size correction (after Kumagai and Oba) uses a static permittivity of 9.4 to 13.0 by axis. Of the structures in PBEsol, 16 began from random distortions, at charges of +3 and +2, and one of these came to no usable end. Where PBEsol left other forms near the best there, the lowest few were relaxed in r²SCAN too. That stage found no clearly lower state that is counted.", "Only the nearest neighbours are listed, so longer bonds may be left out.", "Every value leaves out spin–orbit coupling, which in r²SCAN narrows the host's gap by 0.02 eV (1%). It is strong in the 5d shell of W, so any level or spin that involves that shell is less sure.", "The host was relaxed with its symmetry kept. On a coarser k-mesh that both codes took, VASP's gap with the supercell's PAW files differs from our DFT code's in HSE06 by −0.051 eV (−1.7%), and in DD-RSH-CAM by −0.065 eV (−1.5%). The conduction-band bottom is set by our DFT code's gap, so depths below it from VASP's cells would change by as much against VASP's own.", "DD-RSH-CAM's share of exact exchange comes from the electronic permittivity in r²SCAN, and wasn't made self-consistent. Fitted to the screening in the random-phase approximation on r²SCAN's bands, its inverse range is 1.45 Å⁻¹.", "The search can still miss a lower structure. In 91 settled defects of a random sample, twelve further random starting structures at each charge that they held lowered the least energy at some Fermi level by over 0.1 eV in 11, in r²SCAN's first supercell. The median of those falls was 0.4 eV (17% of the gap), and the largest 1.9 eV. Counting unstable charges too, 27 of 424 states fell by over 0.1 eV. This record's values include no such further random structures.", "To scale any error here, 0.1 eV is 3.3% of this crystal's gap in HSE06. The tests and other runs of ours that the methods' notes cite mostly used earlier builds of the programs."], "on r²SCAN": ["Aligned by the mean electrostatic potential, HSE06's valence-band top lies 0.96 eV below r²SCAN's, and its conduction-band bottom 0.32 eV above r²SCAN's, whose gap is 1.76 eV with the supercell's settings. Unless it is said below, a deep level stays put while those edges move, so its depth changes by that edge's shift.", "With r²SCAN, VASP also relaxed the states that are stable or nearly so in a larger supercell, of 175 atoms whose images lie 12.8 Å apart, and corrected them likewise. That changed their energies by +0.06 eV at +3 and +0.02 eV at +2. The results include those changes, while the structures and the relaxation that follows a capture are the first cell's. Any other charge takes the change of the nearest one that was repeated. Counting from the valence-band top, the first cell alone gave (+3/+2) at 2.19 eV; (+2/+1) not settled; (+1/0) not settled.", "The level (+2/+1) isn't given: a further electron may well be held like the one before it, but this method can't show how deeply. It isn't known whether the defect can turn negative.", "At a charge of +3, it has 5 O at 1.83 to 1.93 Å, where Ga had 5 O at 1.91 to 1.97 Å. At a charge of +2, with one unpaired electron and 82% of the atoms' spin on one W, it has 5 O at 1.83 to 1.99 Å, where Ga had 5 O at 1.91 to 1.97 Å.", "These energies put the crystal 22 meV per atom above its competing phases of other formulas, which is within the functional's error, so it is taken as level with them, which narrows the chemical potentials' range or fixes them.", "At a charge of +2 the defect can capture a hole from the valence-band top, which frees 2.15 eV. The atoms then move, by 1.8 amu^½ Å in mass-weighted distance, and give 0.94 eV to phonons, so the emission peaks at 1.20 eV. Of that relaxation, 0.38 eV is the correction for the cell's size, mostly for the ions' polarisation beyond it. The motion and its forces are only those within the cell. By the forces that set off that motion, the phonons' mean energy is 80 meV, and so the Huang–Rhys factor is 12. That makes the band 0.65 eV wide at half its height in the cold, and 0.68 eV at 300 K. The two states' parabolas cross 0.38 eV up, which is the classical barrier to capture without light. Any error in HSE06's gap passes into these energies. Stiff modes rule the phonons' mean energy, so the Huang–Rhys factor is a lower bound. This isn't the light of a transition within W's own d or f shells, which wasn't calculated. The hole is taken from its band's edge, though by this method it first traps itself in this crystal, by perhaps 0.25 eV, which would lower the zero-phonon line by as much. In our tests of an earlier version of this method in GaN, emission peaks were 0.15 to 0.9 eV too low, or 4 to 26% of its gap.", "Where W has a partly filled d or f shell, its levels are less sure, since r²SCAN misplaces such a shell.", "Whether a charge more negative than +1 is stable isn't known, since that turns on an energy that this method can't give.", "These numbers aren't settled, and are only for information. With the Fermi level at the valence-band top, the formation energy came out at −0.69 eV or less at a charge of +1 and 2.31 eV or less at 0. A bound isn't a run's energy, but that of the next charge with a weakly bound carrier added.", "O₂ is taken as no richer than at 1000 K and 1 bar, and all else is at 0 K. With the Fermi level less than 1.92 eV above the valence-band top its energy is below zero, so it would form until it had pushed the Fermi level back.", "The size correction reaches 1.8 eV in the first supercell, so the energy at a charge of +3 is less sure. HSE06 often makes so wide a gap too narrow, by a few tenths of an eV or, in the widest, by over 2 eV, so levels may lie further from one edge or both than is given, and one just inside the true gap may be missed. The edges' error also passes into the formation energies of charged states, and of those with a shallow or localised carrier.", "The chemical potentials rest on energies at 0 K in r²SCAN, by our DFT code, of the elements, the host and any competing phases, each relaxed within its symmetry and searched for lower magnetic states in small cells. Those phases were picked from lists of known and predicted crystals by earlier calculations and learned potentials' estimates, so one may have been missed. Unmeasured cells that seem to be only the host with a little of the guest weren't counted.", "The potentials depend on a compound of which our lists have no measured structure. If it isn't really so stable, the defect would usually cost less."], "on HSE06": ["Our DFT code then relaxed the perfect cell and three of the defect's structures in HSE06, on the same lattice. The perfect cell's atoms moved by up to 0.01 Å, which gained 0.02 eV, and the defect's structures were given the same moves beforehand. The valence-band top and the gap of 3.06 eV are HSE06's by our DFT code for the crystal's own cell, whose atoms were relaxed likewise, but on a k-mesh and with its symmetry kept. That widened the gap by 0.03 eV.", "At each structure's end our DFT code searched for a lower electronic state, with the net spin free. The atoms were held in that search, so it can miss a state that is lower only once they have moved. At a charge of +1 the state that counts is that search's, with two unpaired electrons, and lies 0.79 eV below the state with no net spin from which the search began, which is part of its gain on relaxing.", "With r²SCAN, VASP also relaxed the states that are stable or nearly so in a larger supercell, of 175 atoms whose images lie 12.8 Å apart, and corrected them likewise. That changed their energies by +0.06 eV at +3 and +0.02 eV at +2. HSE06 wasn't run in that cell, and its energies at those charges are given the same changes. Any other charge takes the change of the nearest one that was repeated.", "As the Fermi level rises through the gap, the defect's charge goes from +3 to +2, then +1, then 0. (+3/+2) lies 2.11 eV above the valence-band top and 0.95 eV below the conduction-band bottom. (+2/+1) lies 2.94 eV above the valence-band top and 0.12 eV below the conduction-band bottom. (+1/0) isn't settled: at a charge of 0, a further electron may well be held like the one before it, but this method can't show by how much. It isn't known whether the defect can turn negative.", "Counting from the valence-band top, the study from r²SCAN's energies, in HSE06's gap of 3.03 eV on r²SCAN's structure, has (+3/+2) at 2.15 eV; (+2/+1) not settled; (+1/0) not settled. Not all of that study's levels are settled.", "At a charge of +3, it has 5 O at 1.81 to 1.91 Å, where Ga had 5 O at 1.91 to 1.97 Å. At a charge of +2, with one unpaired electron and 73% of the atoms' spin on one W, it has 5 O at 1.81 to 1.99 Å, where Ga had 5 O at 1.91 to 1.97 Å. At a charge of +1, with two unpaired electrons and 76% of the atoms' spin on one W, it has 5 O at 1.91 to 2.06 Å, where Ga had 5 O at 1.91 to 1.97 Å.", "The defect's own relaxation in HSE06 gained 0.06 eV at +3, 0.03 eV at +2 and 1.07 eV at +1.", "At a charge of +2 the defect can capture a hole from the valence-band top, which frees 2.11 eV. The atoms then move, by 1.7 amu^½ Å in mass-weighted distance, and give 1.00 eV to phonons, so the emission peaks at 1.11 eV. Of that relaxation, 0.38 eV is the correction for the cell's size, mostly for the ions' polarisation beyond it. The motion and its forces are only those within the cell. By the forces that set off that motion, the phonons' mean energy is 83 meV, and so the Huang–Rhys factor is 12. That makes the band 0.68 eV wide at half its height in the cold, and 0.71 eV at 300 K. The two states' parabolas cross 0.31 eV up, which is the classical barrier to capture without light. Any error in HSE06's gap passes into these energies. Stiff modes rule the phonons' mean energy, so the Huang–Rhys factor is a lower bound. This isn't the light of a transition within W's own d or f shells, which wasn't calculated. This hybrid's light, as it's calculated here, wasn't checked against measurement.", "Where W has a partly filled d or f shell, its levels are less sure, since its starting structures and spins come from semilocal functionals, and a hybrid too can misplace such a shell.", "HSE06 often makes so wide a gap too narrow, by a few tenths of an eV or, in the widest, by over 2 eV, so levels may lie further from one edge or both than is given, and one just inside the true gap may be missed."], "on DD-RSH-CAM": ["Our DFT code then relaxed the perfect cell and three of the defect's structures in DD-RSH-CAM, on the same lattice. The perfect cell's atoms moved by up to 0.02 Å, which gained 0.06 eV, and the defect's structures were given the same moves beforehand. The valence-band top and the gap of 4.49 eV are DD-RSH-CAM's by our DFT code for the crystal's own cell, whose atoms were relaxed likewise, but on a k-mesh and with its symmetry kept. That widened the gap by 0.06 eV. DD-RSH-CAM's share of exact exchange falls from 100% at short range to 24% at long range, which is the inverse of the crystal's electronic permittivity, and is half way between at 0.3 Å.", "At each structure's end our DFT code searched for a lower electronic state, with the net spin free. The atoms were held in that search, so it can miss a state that is lower only once they have moved. At a charge of +1 the state that counts is that search's, with two unpaired electrons, and lies 0.95 eV below the state with no net spin from which the search began, which is part of its gain on relaxing.", "With r²SCAN, VASP also relaxed the states that are stable or nearly so in a larger supercell, of 175 atoms whose images lie 12.8 Å apart, and corrected them likewise. That changed their energies by +0.06 eV at +3 and +0.02 eV at +2. DD-RSH-CAM wasn't run in that cell, and its energies at those charges are given the same changes. Any other charge takes the change of the nearest one that was repeated.", "As the Fermi level rises through the gap, the defect's charge goes from +3 to +2, then +1, then 0. (+3/+2) lies 2.99 eV above the valence-band top and 1.50 eV below the conduction-band bottom. (+2/+1) lies 3.84 eV above the valence-band top and 0.65 eV below the conduction-band bottom. (+1/0) isn't settled: at a charge of 0, a further electron may well be held like the one before it, but this method can't show by how much. It isn't known whether the defect can turn negative.", "Counting from the valence-band top, the study from r²SCAN's energies, in HSE06's gap of 3.0 eV, has (+3/+2) at 2.15 eV; (+2/+1) not settled; (+1/0) not settled. That puts (+3/+2) 0.88 eV below HSE06's conduction-band bottom. Not all of that study's levels are settled.", "At a charge of +3, it has 5 O at 1.81 to 1.90 Å, where Ga had 5 O at 1.91 to 1.96 Å. At a charge of +2, with one unpaired electron and 74% of the atoms' spin on one W, it has 5 O at 1.81 to 1.98 Å, where Ga had 5 O at 1.91 to 1.96 Å. At a charge of +1, with two unpaired electrons and 77% of the atoms' spin on one W, it has 5 O at 1.91 to 2.06 Å, where Ga had 5 O at 1.91 to 1.96 Å.", "The defect's own relaxation in DD-RSH-CAM gained 0.11 eV at +3, 0.05 eV at +2 and 1.58 eV at +1.", "At a charge of +2 the defect can capture a hole from the valence-band top, which frees 2.99 eV. The atoms then move, by 1.7 amu^½ Å in mass-weighted distance, and give 1.10 eV to phonons, so the emission peaks at 1.89 eV. Of that relaxation, 0.40 eV is the correction for the cell's size, mostly for the ions' polarisation beyond it. The motion and its forces are only those within the cell. By the forces that set off that motion, the phonons' mean energy is 87 meV, and so the Huang–Rhys factor is 13. That makes the band 0.73 eV wide at half its height in the cold, and 0.75 eV at 300 K. The two states' parabolas cross 0.81 eV up, which is the classical barrier to capture without light. Any error in DD-RSH-CAM's gap passes into these energies. Stiff modes rule the phonons' mean energy, so the Huang–Rhys factor is a lower bound. This isn't the light of a transition within W's own d or f shells, which wasn't calculated. This hybrid's light, as it's calculated here, wasn't checked against measurement.", "Where W has a partly filled d or f shell, its levels are less sure, since its starting structures and spins come from semilocal functionals, and a hybrid too can misplace such a shell.", "In our tests on oxides of Zn, Cd or main-group metals, DD-RSH-CAM's gap was usually wider than the measured one, in nine of them by 0.7 eV on average. So this gap may be too wide, and levels may lie nearer one edge or both than is given."]}, "run_times": ["HSE06 single point, with a search for lower states, in our DFT code (63 atoms): 171 s on 8 vCPUs (AMD EPYC).", "HSE06 relaxation, with a search for lower states, in our DFT code (63 atoms): 124 s on 8 vCPUs (AMD EPYC).", "HSE06 band edges of the host in our DFT code (7 atoms): 11 s on 16 vCPUs (AMD EPYC).", "HSE06 relaxation of the host's own cell in our DFT code (7 atoms): 36 s on 8 vCPUs (AMD EPYC).", "HSE06 band edges of the host in our DFT code (7 atoms): 19 s on 8 vCPUs (AMD EPYC).", "HSE06 relaxation, with a search for lower states, in our DFT code, 3 runs (63 atoms): 20 to 58 s each on one H200.", "DD-RSH-CAM single point, with a search for lower states, in our DFT code (63 atoms): 296 s on 8 vCPUs (AMD EPYC).", "DD-RSH-CAM relaxation, with a search for lower states, in our DFT code (63 atoms): 214 s on 8 vCPUs (AMD EPYC).", "DD-RSH-CAM band edges of the host in our DFT code (7 atoms): 19 s on 16 vCPUs (AMD EPYC).", "DD-RSH-CAM relaxation of the host's own cell in our DFT code (7 atoms): 60 s on 8 vCPUs (AMD EPYC).", "DD-RSH-CAM band edges of the host in our DFT code (7 atoms): 63 s on 8 vCPUs (Intel Xeon).", "DD-RSH-CAM relaxation, with a search for lower states, in our DFT code, 3 runs (63 atoms): 29 to 80 s each on one H200.", "HSE06 single point, with a search for lower states, in our DFT code (63 atoms): 10 s on one H200.", "DD-RSH-CAM single point, with a search for lower states, in our DFT code (63 atoms): 13 s on one H200.", "HSE06 single point of a reference in our DFT code, 2 runs (1 to 4 atoms): 19 to 37 s each on 8 vCPUs (AMD EPYC).", "r²SCAN single point, with a search for lower states, in our DFT code, 3 runs (63 atoms): 30 to 52 s each on 8 vCPUs (AMD EPYC).", "r²SCAN single point of a reference in our DFT code, 2 runs (1 to 4 atoms): 4 s each on 8 vCPUs (AMD EPYC).", "G₀W₀ of the host in our DFT code (7 atoms): 39 s on 16 vCPUs (AMD EPYC).", "G₀W₀ of a doped supercell in our DFT code (63 atoms): 74 s on 16 vCPUs (AMD EPYC)."]}